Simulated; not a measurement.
{"title": "A matched pair for the selective deposition of Ru: Ru(tmm)(CO)₃, with hexyne as the inhibitor, on Ru(0001) and on TiO₂", "precursor": "Ru(tmm)(CO)₃ [tricarbonyl(trimethylenemethane)ruthenium]", "inhibitor": "hexyne [3-hexyne]", "co-reactant": "H₂ [hydrogen]", "series": ["Selective deposition: Ru(tmm)(CO)₃ [tricarbonyl(trimethylenemethane)ruthenium], after each inhibitor, on two surfaces. The first is bare Ru(0001), and the second is amorphous TiO₂ with 4.1 OH per nm²", "Selective deposition: Ru(tmm)(CO)₃ [tricarbonyl(trimethylenemethane)ruthenium], after hexyne [3-hexyne], on two surfaces. The first is bare Ru(0001), and the second is each member in turn"], "method": "Plane-wave PAW DFT, on periodic slabs. Learned potentials quenched any glass and proposed the poses and paths, and r²SCAN+rVV10 refined the lowest, so it gives the structures, bond lengths and charges. The other functionals' energies are single points on those structures, with hybrids only where the slab has a gap. A lower pose or path may exist, and only a few sorts of first reaction were searched. On a layer those were up to three sorts at what is left of the surface, and one attack on the inhibitor.", "known_errors": "Such calculations failed our test of whether they predict a measured selectivity. A kinetic rule, which we fixed beforehand, turned their energies into a call of growth on one surface, on the other, or with no selectivity. It was right for 22 of 50 published cases (44%), where always saying “no selectivity” is right for 25. Of the 25 selective cases it got 6 and had 3 backwards, and it called 9 of the other 25 selective. Where all the functionals agreed it was right for 19 of 38. On 24 further cases it got 11, as does that same guess. This tests the slabs, the energies and that rule together, and says nothing of any one energy's accuracy. The simpler comparisons of rates that are given here weren't tested themselves, and neither they nor the methods' agreement should be read as a forecast of whether or where a film grows. Each surface is one small, ideal patch, which is taken to stay as it is. A rate is that of the most reactive site that was found, however scarce, so a face with few such sites can seem as reactive as one with many. Steps, grain boundaries, dirt, later reactions, the precursor's decomposition in the gas and the growth of nuclei are left out, so a ratio of first steps' rates isn't a film's selectivity. This method's transition states missed our check against measurements: r²SCAN+rVV10 put 18 of 19, mostly of small molecules on silicon and metals, lower against the gas than experiments do, and was off by 0.38 eV on average (76% of their mean size, or 3.7 decades in a rate at 250 °C), and rev-vdW-DF2 by 0.30 eV (59%). A second check judged r²SCAN+rVV10's mean errors by pass marks that we fixed beforehand. Its measurements are mostly of small molecules, and its desorptions mostly of weakly bound ones, near 200 K. The 55 free-energy barriers to desorption from metals were 22% off, mostly too high, which passes, but is no better than guessing one value for all (rev-vdW-DF2 was 30% off, mostly too low, and misses). Without Au and Ag r²SCAN+rVV10's error is 32%, which would miss. The 31 on bare oxides and graphite were 18% off, which passes (rev-vdW-DF2 was 29% off, and misses). The 20 prefactors of desorption were 1.5 decades off, mostly too high, which only just passes, but is no better than guessing one value for all. The 16 free-energy barriers to a first reaction on metals were 26% off, mostly too low, which misses (rev-vdW-DF2 was 26% off, mostly too low, and misses). The 14 free-energy barriers to a layer's decomposition on metals were 51% off, mostly too high, which misses, and is no better than guessing one value for all (rev-vdW-DF2 was 50% off, and misses). The worst was four times too high, in a perfect layer that left its fragments no free site, and 3 more layers gave no value. The 10 chances that a precursor reacts at a collision were 4.2 decades off, too high in 8, which misses, and is no better than guessing one value for all (rev-vdW-DF2 was 4.0 decades off, too high in 8, and misses). About half of those references are our estimates from the dose that saturates a face, whereas the calculation is for its best site. The 12 chances that H₂ or CH₄ reacts at a collision with a metal were 1.6 decades off, too high in 12, which passes (rev-vdW-DF2 was 1.0 decades off, too high in 10, and passes). The 43 full layers' densities were 27% off, which misses. On metals the outcome was right for 42 of 43 molecules that react on heating, and 18 of 27 that leave whole, which misses. Another 5 of its slowest cases hadn't ended. No rate was checked for a precursor of Mo, Ru or Hf, on a native oxide, or for any precursor on a layer.", "definitions": "Energies are electronic ones, in eV, with no zero-point term. A binding energy, a top and a reaction energy count from the surface and the molecule apart, and are negative where they lie lower. A reaction's top is its highest saddle, or what stands in for one, and its products may lie higher still. Its barrier is that top above the whole molecule's bound state, as it's given. No barrier was searched between that state and the gas or a path's start, so the desorption barrier is taken as the binding's size. A reaction's values are those of the site where its path was followed, and its product may lie lower at another. A table of the fastest reaction's rates takes each method's own fastest at each temperature. But on a layer each reaction's way in from the gas was followed too, and gives the top where it's the harder step. A layer's loss counts from the intact layer, with any co-reactant apart. It's that of one of the better-held molecules, so a weaker one may go sooner, and the last ones later. A method that has no value for it is given r²SCAN+rVV10's in the fates. Those and the uptakes are a freshly dosed layer's, before any co-reactant. A star marks what is bound to the surface, and ·H a molecule or ligand that has taken up a hydrogen.", "rates": {"about": "Rates are by transition-state theory, from each named method's energies on r²SCAN+rVV10's structures, with a value for each temperature. The spread is the range of the methods' logarithms. rev-vdW-DF2 and optB88-vdW are close kin, so their agreement shows little. Gases are ideal, with their translation, rigid rotation, symmetry number and spin. Calculated vibrations are r²SCAN+rVV10's harmonic ones, of the whole molecule and of the surface's light atoms that it engages. A small imaginary one counts as real, and any under 50 cm⁻¹ is raised to that. Estimated vibrations come from a rule of ours, which turns a gas's rigid motions into soft vibrations and is fitted to calculated ones, so their prefactors are only typical ones. On 919 calculated states, most of them outside that fit, it misses the free energy's thermal part by 12% on average (about 13-fold in a rate at 280 °C), and by far more with bulky ligands, so it's shifted to match a like calculated state where there is one. For a bulky precursor that is bonded or reacting on an insulator's layer, that shift instead comes from fits of ours to how tightly its structure is held, made on about 4,000 calculated states. With each face left out in turn, they miss those states' thermal part by 5% on average (about threefold in a rate at 250 °C). They're less sure in the most crowded states, and at a top that is no saddle. On a conductor's layer the same fits are used, and are less sure, since they were made on insulators. They're corrected there by half of their mean miss on the clean face, for that precursor or else for others. Every site is taken to cover 0.2 nm², to match the calculated one, to ignore its neighbours and to trap each molecule that strikes it while it's empty. Desorption follows from that by detailed balance. “At once” marks a constant over kT/h, about 10¹³ s⁻¹, where this theory fails and no spread is given. A reaction's rate is how fast an unreacted site is converted for good, if that were its only reaction. A product can fall back until its by-product leaves, or until a further step uses it up, which is assumed to take a second. Only the time that a site spends unreacted is counted, so a rate can exceed that step's. A layer's group that leaves as a molecule counts as lost only once it's in the gas. An H atom that splits off an arriving molecule on a metal is assumed not to return. The rate includes the wait for a molecule, so it can't exceed the collisions, and methods that all reach that limit may still differ on the barrier. Tunnelling, other conformers and a weakly bound molecule's free gliding are left out, so the spread isn't the whole error. These are single steps on an ideal face, and not rates of growth.", "celsius": [150, 250, 350], "pressures_Pa": {"precursor": 10, "inhibitor": 100, "co-reactant": 100}}, "surfaces": {"Ru(0001)": {"is": "bare Ru(0001)", "work_function_eV": {"r²SCAN+rVV10": 5.15}}, "TiO₂": {"is": "amorphous TiO₂ with 4.1 OH per nm²", "note": "This is one patch of 1.5 nm² of one glass, whose sites differ from each other and from other patches'. It has a hollow about 5 Å deep. In r²SCAN+rVV10 its three water molecules gain 1.35, 1.05 and 0.44 eV in turn, so the last is too weakly bound to stay even in moist air, and the second would probably desorb in a hot, dry reactor.", "slab's_band_edges_from_the_vacuum_eV": {"r²SCAN+rVV10": {"highest_filled": -7.81, "lowest_empty": -4.6}, "HSE06-D3(BJ)": {"highest_filled": -8.55, "lowest_empty": -4.15}}}}, "precursor_on_the_clean_surfaces": {"Ru(0001)": {"cell": "1.01 nm², 64 atoms before the gas, 3×3 k-points and 540 eV", "doubts": ["Some of these results are doubtful; see the notes after them."], "whole_molecule": {"shortest_distances_Å": {"its C to the face's Ru": 2.0, "its Ru to the face's Ru": 2.66, "its O to the face's Ru": 2.19}, "its_most_stretched_bond": "Ru–C, by 61%", "bader_charge_of_the_bound_molecule_e": -1.39, "binding_energy_eV": {"r²SCAN+rVV10": -4.17, "rev-vdW-DF2": -3.54, "optB88-vdW": -3.2, "spread": "0.97 eV (23%)"}, "vibrations": "calculated", "desorption": {"log10_prefactor_per_second_at_250_C": 18.9, "log10_rate_constant_per_second": {"r²SCAN+rVV10": [-32.3, -22.5, -15.8], "rev-vdW-DF2": [-24.7, -16.3, -10.7], "optB88-vdW": [-20.7, -13.1, -8.0], "spread": [11.6, 9.4, 7.8]}}}, "fastest_reaction_by_r²SCAN+rVV10_at_250_C": {"equation": "Ru(tmm)(CO)₃ → C₇H₅O₃Ru* + H*, by C–H scission", "doubts": ["Its top is the highest structure on the lowest way through all that DFT's search calculated, and may be no true saddle.", "Some of these results are doubtful; see the notes after them."], "sort": "scission of one of its C–H bonds", "lengths_at_its_top_Å": {"C–H, parting": 1.57}, "bader_charge_of_the_gas's_atoms_at_its_end_e": -1.74, "barrier_eV": {"r²SCAN+rVV10": 0.26, "rev-vdW-DF2": 0.26, "optB88-vdW": 0.31, "spread": "0.05 eV (19%)"}, "top_eV": {"r²SCAN+rVV10": -3.91, "rev-vdW-DF2": -3.27, "optB88-vdW": -2.89, "spread": "1.02 eV (26%)"}, "reaction_energy_eV": {"r²SCAN+rVV10": -4.55, "rev-vdW-DF2": -3.88, "optB88-vdW": -3.49, "spread": "1.06 eV (23%)"}, "vibrations": "calculated", "log10_prefactor_per_second_at_250_C": 13.1, "notes_on_the_results": {"doubts": ["An approximate top stands in for its transition state, so its rate is rough."]}}, "log10_rate_of_the_fastest_reaction_per_site_per_second": {"r²SCAN+rVV10": [4.2, 4.2, 4.1], "rev-vdW-DF2": [4.2, 4.2, 4.1], "optB88-vdW": [4.2, 4.2, 4.1], "spread": [0.0, 0.0, 0.0]}, "other_reactions": [{"equation": "Ru(tmm)(CO)₃ → Ru(tmm)(CO)₂* + CO*", "doubts": ["Some of these results are doubtful; see the notes after them."], "r²SCAN+rVV10": {"reaction_energy_eV": -4.26}, "notes_on_the_results": {"doubts": ["At 250 °C its product mostly falls back.", "Its top has no imaginary vibration among the atoms that were moved, so it's very flat, or needs more of the face to move.", "Its reaction energy is that of a lower form of the product, to which no way was calculated."]}}], "notes_on_the_results": {"doubts": ["The bound molecule has a bond far longer than in the gas (Ru–C, by 61%), so it's only loosely called whole. Its binding, and the barriers that count from it, are those of a molecule that has already opened or partly come apart."]}}, "TiO₂": {"cell": "1.46 nm², 117 atoms before the gas, 1×1 k-points and 540 eV", "whole_molecule": {"shortest_distances_Å": {"its O to the face's H": 2.29}, "bader_charge_of_the_bound_molecule_e": 0.0, "binding_energy_eV": {"r²SCAN+rVV10": -0.84, "rev-vdW-DF2": -0.67, "optB88-vdW": -0.98, "HSE06-D3(BJ)": -1.03, "ωB97M-V": -0.87, "spread": "0.36 eV (43%)"}, "vibrations": "calculated", "desorption": {"log10_prefactor_per_second_at_250_C": 17.2, "log10_rate_constant_per_second": {"r²SCAN+rVV10": [8.5, 10.2, 11.3], "rev-vdW-DF2": [10.5, 11.8, 12.6], "optB88-vdW": [6.8, 8.8, 10.1], "HSE06-D3(BJ)": [6.3, 8.4, 9.8], "ωB97M-V": [8.1, 9.9, 11.0], "spread": [4.2, 3.4, 2.8]}}}, "fastest_reaction_by_r²SCAN+rVV10_at_250_C": {"equation": "O–H* + Ru(tmm)(CO)₃ → O–Ru(CO)₃(tmm·H)*", "doubts": ["Some of these results are doubtful; see the notes after them."], "sort": "addition of the face's O–H to its tmm ligand and its Ru", "lengths_at_its_top_Å": {"O–H, parting": 0.98, "H–C, forming": 2.0, "Ru–O, forming": 2.68}, "bader_charge_of_the_gas's_atoms_at_its_end_e": 0.75, "barrier_eV": {"r²SCAN+rVV10": 1.13, "rev-vdW-DF2": 1.03, "optB88-vdW": 1.08, "HSE06-D3(BJ)": 1.25, "spread": "0.22 eV (19%)"}, "top_eV": {"r²SCAN+rVV10": 0.29, "rev-vdW-DF2": 0.35, "optB88-vdW": 0.1, "HSE06-D3(BJ)": 0.22, "spread": "0.25 eV (86%)"}, "reaction_energy_eV": {"r²SCAN+rVV10": -1.5, "rev-vdW-DF2": -1.31, "optB88-vdW": -1.67, "HSE06-D3(BJ)": -1.63, "spread": "0.36 eV (24%)"}, "vibrations": "calculated", "log10_prefactor_per_second_at_250_C": 12.4, "notes_on_the_results": {"doubts": ["Its reaction energy is that of a lower form of the product, to which no way was calculated."]}}, "log10_rate_of_the_fastest_reaction_per_site_per_second": {"r²SCAN+rVV10": [-4.9, -4.1, -3.7], "rev-vdW-DF2": [-5.7, -4.8, -4.7], "optB88-vdW": [-2.6, -2.3, -2.2], "HSE06-D3(BJ)": [-4.1, -3.5, -3.1], "spread": [3.1, 2.5, 2.5]}, "other_reactions": [{"equation": "Ru(tmm)(CO)₃ → Ru(tmm)(CO)₂* + CO", "doubts": ["Some of these results are doubtful; see the notes after them."], "r²SCAN+rVV10": {"reaction_energy_with_the_by_product_in_the_gas_eV": 0.86, "the_same_with_the_product_settled_to_a_lower_form_which_the_rates_do_not_use_eV": 0.73}, "notes_on_the_results": {"doubts": ["Another proposed path, which might be lower, came to nothing in DFT."]}}]}}, "inhibitor_on_the_clean_surfaces": {"Ru(0001)": {"cell": "1.01 nm², 64 atoms before the gas, 3×3 k-points and 510 eV", "whole_molecule": {"shortest_distances_Å": {"its C to the face's Ru": 2.1}, "its_most_stretched_bond": "C–C, by 18%", "bader_charge_of_the_bound_molecule_e": -0.62, "binding_energy_eV": {"r²SCAN+rVV10": -3.57, "rev-vdW-DF2": -3.21, "optB88-vdW": -3.04, "spread": "0.53 eV (15%)"}, "vibrations": "calculated", "desorption": {"log10_prefactor_per_second_at_250_C": 18.8, "log10_rate_constant_per_second": {"r²SCAN+rVV10": [-23.7, -15.5, -10.0], "rev-vdW-DF2": [-19.3, -12.0, -7.1], "optB88-vdW": [-17.3, -10.4, -5.7], "spread": [6.4, 5.1, 4.3]}}}, "fastest_reaction_by_r²SCAN+rVV10_at_250_C": {"equation": "hexyne → C₆H₉* + H*, by C–H scission", "doubts": ["Some of these results are doubtful; see the notes after them."], "sort": "scission of one of its C–H bonds", "lengths_at_its_top_Å": {"C–H, parting": 1.59}, "bader_charge_of_the_gas's_atoms_at_its_end_e": -0.98, "barrier_eV": {"r²SCAN+rVV10": 0.36, "rev-vdW-DF2": 0.35, "optB88-vdW": 0.42, "spread": "0.07 eV (19%)"}, "top_eV": {"r²SCAN+rVV10": -3.21, "rev-vdW-DF2": -2.86, "optB88-vdW": -2.62, "spread": "0.59 eV (18%)"}, "vibrations": "calculated", "log10_prefactor_per_second_at_250_C": 13.2, "notes_on_the_results": {"doubts": ["By r²SCAN+rVV10 at 250 °C its H could return within a second, so its rate holds only if that H is carried off.", "Its reaction energy is that of a lower form of the product, to which no way was calculated."]}}, "log10_rate_of_the_fastest_reaction_per_site_per_second": {"r²SCAN+rVV10": [5.5, 5.4, 5.4], "rev-vdW-DF2": [5.5, 5.4, 5.4], "optB88-vdW": [5.5, 5.4, 5.4], "spread": [0.0, 0.0, 0.0]}}}, "inhibitor_layers": {"Ru(0001)": {"form": "a layer of C₆H₉ from hexyne, held by C–Ru bonds (hexyne → C₆H₉* + ½ H₂)", "molecules_in_the_cell": 5, "molecules_per_nm2": 3.2, "height_Å": 4.8, "bonds_to_the_face": {"C–Ru": {"for_each_molecule": 6.4, "mean_Å": 2.18}}, "share_of_the_face_hidden_from_above": 0.94, "widest_opening_from_above_Å": 0.9, "widest_opening_with_one_missing_Å": 1.8, "energy_of_adding_the_first_eV": {"r²SCAN+rVV10": -3.16, "rev-vdW-DF2": -2.88, "optB88-vdW": -2.71, "spread": "0.45 eV (14%)"}, "loss_by_H₂": {"equation": "C₆H₉* + H₂ → hexyne + H*", "doubts": ["Some of these results are doubtful; see the notes after them."], "note": "Its top isn't given, as no sound one was located.", "reaction_energy_with_the_by_product_in_the_gas_eV": {"r²SCAN+rVV10": 1.73, "rev-vdW-DF2": 1.53, "optB88-vdW": 1.47, "spread": "0.26 eV (15%)"}, "vibrations": "calculated", "log10_rate_per_molecule_per_second": {"r²SCAN+rVV10": [-13.5, -7.6, -4.6], "rev-vdW-DF2": [-9.5, -5.5, -3.0], "optB88-vdW": [-8.5, -4.9, -2.5], "spread": [5.0, 2.7, 2.1]}, "notes_on_the_results": {"doubts": ["One of its bonds parts where no saddle was located, so its saddle is that of another stage.", "The layer is crowded, in that its weakest molecule gains 1.7 eV less than a lone one in r²SCAN+rVV10. Any one molecule's loss can relieve that, so a fast loss may only thin the layer."]}}}, "TiO₂": {"form": "a layer of C₆H₁₁ from hexyne, held by C–O bonds, in place of some of the face's H (hexyne + H* → C₆H₁₁*)", "molecules_in_the_cell": 4, "molecules_per_nm2": 2.7, "height_Å": 3.6, "bonds_to_the_face": {"C–O": {"for_each_molecule": 1.0, "mean_Å": 1.36}, "C–Ti": {"for_each_molecule": 0.5, "mean_Å": 2.56}}, "share_of_the_face_hidden_from_above": 0.89, "widest_opening_from_above_Å": 1.6, "widest_opening_with_one_missing_Å": 5.2, "face's_protons_left_in_the_cell": {"O–H": 2}, "energy_of_adding_the_first_eV": {"r²SCAN+rVV10": -1.95, "rev-vdW-DF2": -1.87, "optB88-vdW": -2.06, "HSE06-D3(BJ)": -2.12, "ωB97M-V": -1.82, "spread": "0.30 eV (15%)"}, "loss_by_heat": {"equation": "C₆H₁₁O* + H* → C₆H₁₂O", "doubts": ["The C₆H₁₂O that leaves is the enol. The ketone wasn't searched, and may leave sooner.", "Some of these results are doubtful; see the notes after them."], "top_eV": {"r²SCAN+rVV10": 0.81, "rev-vdW-DF2": 0.79, "optB88-vdW": 0.78, "HSE06-D3(BJ)": 0.95, "ωB97M-V": 0.87, "spread": "0.17 eV (21%)"}, "note": "In r²SCAN+rVV10 its top is crossed far faster than this, and the rate is set by the escape of what leaves.", "reaction_energy_with_the_by_product_adsorbed_eV": {"r²SCAN+rVV10": 0.69, "rev-vdW-DF2": 0.69, "optB88-vdW": 0.66, "HSE06-D3(BJ)": 0.75, "ωB97M-V": 0.62, "spread": "0.13 eV (19%)"}, "reaction_energy_with_the_by_product_in_the_gas_eV": {"r²SCAN+rVV10": 2.08, "rev-vdW-DF2": 1.93, "optB88-vdW": 2.29, "HSE06-D3(BJ)": 2.23, "ωB97M-V": 2.22, "spread": "0.36 eV (17%)"}, "vibrations": "calculated", "log10_rate_per_molecule_per_second": {"r²SCAN+rVV10": [-4.7, -0.1, 3.0], "rev-vdW-DF2": [-3.0, 1.3, 4.1], "optB88-vdW": [-7.2, -2.2, 1.2], "HSE06-D3(BJ)": [-6.5, -1.6, 1.7], "ωB97M-V": [-6.3, -1.5, 1.8], "spread": [4.2, 3.5, 2.9]}, "notes_on_the_results": {"doubts": ["The step C₆H₁₁O* + H* → C₆H₁₂O uses up a cell's 2 remaining acidic H, so by itself it can take at most 2 of its 4 molecules, and only thins the layer.", "The layer is crowded, in that its weakest molecule gains 0.5 eV less than a lone one in r²SCAN+rVV10. Any one molecule's loss can relieve that, so a fast loss may only thin the layer."]}}, "loss_by_H₂": {"equation": "C₆H₁₁O* + H₂ → C₆H₁₂O + H*", "doubts": ["The C₆H₁₂O that leaves is the enol. The ketone wasn't searched, and may leave sooner.", "Some of these results are doubtful; see the notes after them."], "top_eV": {"r²SCAN+rVV10": 1.45, "rev-vdW-DF2": 1.51, "optB88-vdW": 1.54, "HSE06-D3(BJ)": 1.47, "ωB97M-V": 1.51, "spread": "0.09 eV (6%)"}, "reaction_energy_with_the_by_product_in_the_gas_eV": {"r²SCAN+rVV10": 2.09, "rev-vdW-DF2": 2.06, "optB88-vdW": 2.37, "HSE06-D3(BJ)": 2.08, "ωB97M-V": 1.98, "spread": "0.39 eV (19%)"}, "vibrations": "calculated", "log10_rate_per_molecule_per_second": {"r²SCAN+rVV10": [-17.0, -12.1, -9.1], "rev-vdW-DF2": [-16.5, -12.0, -9.3], "optB88-vdW": [-20.3, -14.8, -11.1], "HSE06-D3(BJ)": [-16.8, -12.0, -9.1], "spread": [3.8, 2.8, 2.0]}, "notes_on_the_results": {"doubts": ["The layer is crowded, in that its weakest molecule gains 0.5 eV less than a lone one in r²SCAN+rVV10. Any one molecule's loss can relieve that, so a fast loss may only thin the layer."]}}}}, "precursor_on_a_full_layer": {"Ru(0001)": {"cell": "1.57 nm², with 175 atoms in the slab and its layer, 2×2 k-points and a cutoff of 540 eV", "not_searched": ["No attack on the inhibitor was searched, since none of the usual sorts suits it and this precursor."], "whole_molecule": {"shortest_distances_Å": {"its H to an inhibitor's H": 2.21}, "height_of_its_Ru_above_the_undisturbed_layer's_highest_heavy_atom_Å": 2.8, "bader_charge_of_the_bound_molecule_e": -0.02, "binding_energy_eV": {"r²SCAN+rVV10": -0.45, "rev-vdW-DF2": -0.34, "optB88-vdW": -0.52, "spread": "0.18 eV (40%)"}, "vibrations": "estimated", "desorption": {"log10_rate_constant_per_second": {"r²SCAN+rVV10": ["at once", "at once", "at once"], "rev-vdW-DF2": ["at once", "at once", "at once"], "optB88-vdW": [12.7, "at once", "at once"]}}}, "fastest_reaction_by_r²SCAN+rVV10_at_250_C": {"equation": "Ru(tmm)(CO)₃ → C₇H₅O₃Ru* + H*, by C–H scission", "doubts": ["Some of these results are doubtful; see the notes after them."], "sort": "scission of one of its C–H bonds", "lengths_at_its_top_Å": {"C–H, parting": 1.68}, "barrier_eV": {"r²SCAN+rVV10": 1.91, "rev-vdW-DF2": 2.06, "optB88-vdW": 2.13, "spread": "0.22 eV (12%)"}, "top_eV": {"r²SCAN+rVV10": 1.45, "rev-vdW-DF2": 1.72, "optB88-vdW": 1.6, "spread": "0.27 eV (19%)"}, "vibrations": "estimated", "log10_prefactor_per_second_at_250_C": 11.4, "notes_on_the_results": {"doubts": ["By r²SCAN+rVV10 at 250 °C its H could return within a second, so its rate holds only if that H is carried off.", "The search moved inhibitors by up to 2.1 Å across the face, and the energies include that. No barrier to those moves was calculated, so the layer may block more than this shows."]}}, "log10_rate_of_the_fastest_reaction_per_site_per_second": {"r²SCAN+rVV10": [-17.9, -15.0, -12.9], "rev-vdW-DF2": [-20.9, -17.1, -14.6], "optB88-vdW": [-17.3, -14.2, -12.3], "spread": [3.6, 2.9, 2.3]}, "other_reactions": [{"equation": "Ru(tmm)(CO)₃ → Ru(tmm)(CO)₂* + CO*"}]}, "TiO₂": {"note": "These take the layer as given, though r²SCAN+rVV10 doesn't show it to stay at 250 or 350 °C.", "cell": "1.46 nm², with 181 atoms in the slab and its layer, 1×1 k-points and a cutoff of 540 eV", "not_searched": ["No attack on the inhibitor was searched, since none of the usual sorts suits it and this precursor."], "whole_molecule": {"shortest_distances_Å": {"its C to an inhibitor's H": 2.69}, "height_of_its_Ru_above_the_undisturbed_layer's_highest_heavy_atom_Å": 1.6, "bader_charge_of_the_bound_molecule_e": -0.01, "binding_energy_eV": {"r²SCAN+rVV10": -0.49, "rev-vdW-DF2": -0.39, "optB88-vdW": -0.66, "HSE06-D3(BJ)": -0.51, "spread": "0.27 eV (55%)"}, "vibrations": "estimated", "desorption": {"log10_rate_constant_per_second": {"r²SCAN+rVV10": ["at once", "at once", "at once"], "rev-vdW-DF2": ["at once", "at once", "at once"], "optB88-vdW": [11.1, 12.3, "at once"], "HSE06-D3(BJ)": [12.8, "at once", "at once"]}}}, "fastest_reaction_by_r²SCAN+rVV10_at_250_C": {"equation": "Ru(tmm)(CO)₃ → Ru(tmm)(CO)₂* + CO", "doubts": ["Some of these results are doubtful; see the notes after them."], "sort": "loss of its CO to the gas", "reaction_energy_with_the_by_product_in_the_gas_eV": {"r²SCAN+rVV10": 2.0, "rev-vdW-DF2": 2.16, "optB88-vdW": 1.86, "HSE06-D3(BJ)": 1.97, "spread": "0.30 eV (15%)"}, "desorption_barrier_of_the_by_product_eV": {"r²SCAN+rVV10": 0.27, "rev-vdW-DF2": 0.21, "optB88-vdW": 0.33, "HSE06-D3(BJ)": 0.26, "spread": "0.12 eV (44%)"}, "vibrations": "estimated", "notes_on_the_results": {"doubts": ["Its energy rises all the way to its products, with no transition state.", "Other bonds changed too, or an inhibitor was pushed up, and the energies include that."]}}, "log10_rate_of_the_fastest_reaction_per_site_per_second": {"r²SCAN+rVV10": [-21.8, -18.6, -15.7], "rev-vdW-DF2": [-24.0, -20.6, -17.4], "optB88-vdW": [-19.0, -16.8, -14.1], "HSE06-D3(BJ)": [-22.6, -18.4, -15.5], "spread": [5.0, 3.8, 3.3]}, "other_reactions": [{"equation": "O–H* + Ru(tmm)(CO)₃ → O–Ru(CO)₃(tmm·H)*", "doubts": ["Some of these results are doubtful; see the notes after them."], "notes_on_the_results": {"doubts": ["At 250 °C its product mostly falls back.", "Other bonds changed too, or an inhibitor was pushed up, and the energies include that."]}}]}}, "precursor_on_a_layer_with_one_molecule_missing": {"Ru(0001)": {"cell": "1.57 nm², with 160 atoms in the slab and its layer, 2×2 k-points and a cutoff of 540 eV", "not_searched": ["No attack on the inhibitor was searched, since none of the usual sorts suits it and this precursor."], "whole_molecule": {"shortest_distances_Å": {"its H to an inhibitor's H": 2.08}, "height_of_its_Ru_above_the_undisturbed_layer's_highest_heavy_atom_Å": 2.1, "bader_charge_of_the_bound_molecule_e": -0.02, "binding_energy_eV": {"r²SCAN+rVV10": -0.55, "rev-vdW-DF2": -0.39, "optB88-vdW": -0.61, "spread": "0.22 eV (40%)"}, "vibrations": "estimated", "desorption": {"log10_rate_constant_per_second": {"r²SCAN+rVV10": [12.4, "at once", "at once"], "rev-vdW-DF2": ["at once", "at once", "at once"], "optB88-vdW": [11.6, 12.8, "at once"]}}}, "fastest_reaction_by_r²SCAN+rVV10_at_250_C": {"equation": "Ru(tmm)(CO)₃ → C₇H₅O₃Ru* + H*, by C–H scission", "doubts": ["Some of these results are doubtful; see the notes after them."], "sort": "scission of one of its C–H bonds", "lengths_at_its_top_Å": {"C–H, parting": 1.55}, "barrier_eV": {"r²SCAN+rVV10": 1.2, "rev-vdW-DF2": 1.31, "optB88-vdW": 1.48, "spread": "0.28 eV (23%)"}, "top_eV": {"r²SCAN+rVV10": 0.65, "rev-vdW-DF2": 0.92, "optB88-vdW": 0.87, "spread": "0.27 eV (42%)"}, "vibrations": "estimated", "log10_prefactor_per_second_at_250_C": 11.6, "notes_on_the_results": {"doubts": ["By r²SCAN+rVV10 at 250 °C its H could return within a second, so its rate holds only if that H is carried off."]}}, "log10_rate_of_the_fastest_reaction_per_site_per_second": {"r²SCAN+rVV10": [-8.1, -7.0, -6.1], "rev-vdW-DF2": [-11.3, -9.5, -8.3], "optB88-vdW": [-10.7, -9.1, -7.9], "spread": [3.2, 2.5, 2.2]}}, "TiO₂": {"note": "These take the layer as given, though r²SCAN+rVV10 doesn't show it to stay at 250 or 350 °C.", "cell": "1.46 nm², with 165 atoms in the slab and its layer, 1×1 k-points and a cutoff of 540 eV", "not_searched": ["No attack on the inhibitor was searched, since none of the usual sorts suits it and this precursor."], "whole_molecule": {"shortest_distances_Å": {"its H to the face's Ti": 3.23}, "height_of_its_Ru_above_the_undisturbed_layer's_highest_heavy_atom_Å": 0.1, "bader_charge_of_the_bound_molecule_e": -0.01, "binding_energy_eV": {"r²SCAN+rVV10": -0.72, "rev-vdW-DF2": -0.57, "optB88-vdW": -0.9, "HSE06-D3(BJ)": -0.74, "ωB97M-V": -0.78, "spread": "0.33 eV (46%)"}, "vibrations": "estimated", "desorption": {"log10_prefactor_per_second_at_250_C": 17.6, "log10_rate_constant_per_second": {"r²SCAN+rVV10": [10.3, 11.7, 12.7], "rev-vdW-DF2": [12.0, "at once", "at once"], "optB88-vdW": [8.2, 10.0, 11.2], "HSE06-D3(BJ)": [10.1, 11.5, 12.5], "ωB97M-V": [9.6, 11.1, 12.1], "spread": [3.8, null, null]}}}, "fastest_reaction_by_r²SCAN+rVV10_at_250_C": {"equation": "O–H* + Ru(tmm)(CO)₃ → O–Ru(CO)₃(tmm·H)*", "doubts": ["Some of these results are doubtful; see the notes after them."], "sort": "addition of the face's O–H to its tmm ligand and its Ru", "lengths_at_its_top_Å": {"O–H, parting": 1.13, "H–C, forming": 1.53, "Ru–O, forming": 2.23}, "barrier_eV": {"r²SCAN+rVV10": 1.2, "rev-vdW-DF2": 1.19, "optB88-vdW": 1.18, "HSE06-D3(BJ)": 1.38, "ωB97M-V": 1.45, "spread": "0.27 eV (22%)"}, "top_eV": {"r²SCAN+rVV10": 0.49, "rev-vdW-DF2": 0.62, "optB88-vdW": 0.28, "HSE06-D3(BJ)": 0.64, "ωB97M-V": 0.67, "spread": "0.39 eV (80%)"}, "vibrations": "calculated and estimated", "log10_prefactor_per_second_at_250_C": 12.2, "notes_on_the_results": {"doubts": ["By r²SCAN+rVV10 at 250 °C its product mostly falls back, so its rate rests on the assumed further step, and would be higher if that is quicker.", "Other bonds changed too, or an inhibitor was pushed up, and the energies include that."]}}, "log10_rate_of_the_fastest_reaction_per_site_per_second": {"r²SCAN+rVV10": [-6.8, -7.8, -8.6], "rev-vdW-DF2": [-8.7, -9.5, -9.9], "optB88-vdW": [-4.4, -5.7, -6.7], "HSE06-D3(BJ)": [-8.6, -8.9, -8.9], "ωB97M-V": [-8.9, -7.6, -7.7], "spread": [4.5, 3.8, 3.2]}, "other_reactions": [{"equation": "Ru(tmm)(CO)₃ → Ru(tmm)(CO)₂* + CO", "doubts": ["Its by-product was started where a simple model of dispersion holds it well, so it may bind more strongly elsewhere on the surface.", "Some of these results are doubtful; see the notes after them."], "r²SCAN+rVV10": {"reaction_energy_with_the_by_product_in_the_gas_eV": 0.62}, "notes_on_the_results": {"doubts": ["Its saddle wasn't followed down to the reactants and the products."]}}]}}, "comparison": {"about": "These are calculated steps on ideal slabs, and no forecast of whether or where a film grows, even where the methods agree. A rule that we built on such steps called 22 of 50 published cases of selective deposition rightly (44%), where always saying “no selectivity” gets 25. What follows comes from the same states as the rates above. The precursor's uptake is how often an empty site gains it for at least a second. Where the bound molecule stays that long, every collision is assumed to count, less any that a calculated saddle before that state turns back. Otherwise it's the collisions times the chance of its likeliest reaction that leaves its central atom there. It has a range where a product can fall back or carry that atom off, or where the whole molecule, if it ignored its neighbours, would fill most sites but leaves within a second, as the further step that uses that state up takes a second or no time. Where r²SCAN+rVV10 has a by-product leave within that second, its calculated exit is the further step, and gives no range. By our own criterion the inhibitor stays where a lone molecule takes the layer's form within 100 s at 100 Pa, and then can't return to the gas within a second. A form that loses an H to a metal, or an acidic one to a bare metallic nitride's N or a metal's adsorbed O (whose hop to the metal is assumed), stays instead unless it's over 0.2 eV uphill in free energy, with that H adsorbed or gone as H₂ at 0.1 Pa, and always where we lack the H's energy. The layer is then taken to be complete, unless heat removes one of its molecules, or takes one over the top of a scission on a metal (other than a β hydrogen's), within a second, which may only thin it, and the precursor then has no rate. Nor has it where a form that wouldn't last crosses such a top, or loses one of two fragments other than H, sooner than it returns to the gas. Otherwise, where no form stays the surface is taken to be clean, though a few molecules may still break there, and where only another form does, whose layer wasn't calculated, the precursor has no rate. A layer is full by our own cut-off on what a further molecule gains, and a missing molecule's site is as it was before the inhibitor came. Further bonds, cross-links and reactions of a molecule's leftover ligands are left out, and only a few sorts of loss were searched. A form that has given off a by-product is assumed not to return, though on a hydroxylated oxide it might, by taking a neighbouring OH's proton.", "the_inhibitor's_fate": {"Ru(0001)": {"note": "These leave out its decomposition, which has no calculated rate.", "r²SCAN+rVV10": ["stays unless it decomposes", "stays unless it decomposes", "stays unless it decomposes"], "rev-vdW-DF2": ["stays unless it decomposes", "stays unless it decomposes", "stays unless it decomposes"], "optB88-vdW": ["stays unless it decomposes", "stays unless it decomposes", "stays unless it decomposes"]}, "TiO₂": {"r²SCAN+rVV10": ["stays", "has no known fate (its layer's energies and a lone molecule's disagree)", "has no known fate (its layer's energies and a lone molecule's disagree)"], "rev-vdW-DF2": ["has no known fate (its layer's energies and a lone molecule's disagree)", "has no known fate (its layer's energies and a lone molecule's disagree)", "has no known fate (its layer's energies and a lone molecule's disagree)"], "optB88-vdW": ["has no known fate (its layer's energies and a lone molecule's disagree)", "has no known fate (its layer's energies and a lone molecule's disagree)", "has no known fate (its layer's energies and a lone molecule's disagree)"], "HSE06-D3(BJ)": ["stays", "stays", "has no known fate (its layer's energies and a lone molecule's disagree)"], "ωB97M-V": ["reacts too slowly to stay", "doesn't stay by the paths that were found", "doesn't stay by the paths that were found"]}}, "log10_of_the_precursor's_uptake_on_Ru(0001)_over_that_on_TiO₂": {"without the inhibitor": {"r²SCAN+rVV10": [9.1, 8.3, 7.8], "rev-vdW-DF2": [9.9, 8.9, 8.8], "optB88-vdW": [6.9, 6.5, 6.3], "spread": [3.0, 2.4, 2.5]}}, "at_250_C": {"the inhibitor": "By r²SCAN+rVV10, on Ru(0001) the inhibitor stays unless it decomposes, and on TiO₂ it has no known fate (its layer's energies and a lone molecule's disagree). On Ru(0001) one more molecule would still lower the free energy, by about 0.1 eV, so a real layer may be denser, and may block better. On Ru(0001) no rate is given for the layer's loss by heat. By HSE06-D3(BJ), on TiO₂ it stays. By ωB97M-V, on TiO₂ it doesn't stay by the paths that were found. The film's own surface is like Ru(0001), so in this model further doses of the inhibitor would fare on the film as they do there.", "without the inhibitor": "By r²SCAN+rVV10, on Ru(0001) the precursor binds by 4.2 eV and stays, and is assumed to be taken up at every collision, which is an upper limit, as any barrier on its way in is left out. On Ru(0001) its bound state already has a bond far longer than in the gas, and so is partly reacted. On TiO₂ the precursor is taken up by reacting (O–H* + Ru(tmm)(CO)₃ → O–Ru(CO)₃(tmm·H)*), at about 10^-4 s⁻¹. Its calculated uptake is at least tenfold faster on Ru(0001) by all 3 methods."}}, "run_times": {"about": "Measured hours of all the calculations that this pair draws on, most of which other records share. A card is a GPU.", "programs": ["dft", "dft", "PET-MAD-S 1.6.0", "dft-python", "simple-dftd3 1.7"], "r²SCAN+rVV10": {"core_hours": 1478.58, "card_hours": 1.6}, "rev-vdW-DF2": {"core_hours": 204.73}, "optB88-vdW": {"core_hours": 200.96}, "HSE06-D3(BJ)": {"core_hours": 76.88, "card_hours": 0.22}, "ωB97M-V": {"core_hours": 124.91, "card_hours": 0.36}, "searches, and other runs": {"core_hours": 730.31, "card_hours": 0.33}}}